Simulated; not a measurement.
{"formula": "Au6Zn5Al", "space_group": "C2/m", "property": "plasma frequency and Fermi velocity", "method": {"name": "r²SCAN", "program": "The DFT code and BoltzTraP2 26.3.1", "known_error": "In our tests on 28 metals, its plasma frequencies missed the measured ones by 13% in the median and were mostly too high, most of all in the magnets Fe and FeSn, at 1.7 and 2.6 times the measured."}, "notes": ["BoltzTraP2 interpolated the bands from 6344 irreducible k-points. The sums over the Fermi surface are at 300 K, without spin–orbit coupling. The plasma frequency is Drude's, unscreened. All electrons are taken to have one mean free path λ, which isn't calculated. Correlations that make electrons heavier are left out."], "values": {"plasma_frequency_eV": 8.35, "rms_fermi_velocity_1e5_m_per_s": 13.8, "resistivity_times_mean_free_path_1e-16_ohm_m2": 9.96, "lowest_plasma_frequency_eV": 8.02, "highest_plasma_frequency_eV": 8.53, "resistivity_times_mean_free_path_along_best_axis_1e-16_ohm_m2": 9.45, "resistivity_times_mean_free_path_along_worst_axis_1e-16_ohm_m2": 10.8}, "structure": {"cell": {"a": 14.111, "b": 6.236, "c": 4.496, "beta": 108.02}, "sites": [["Au", "4g", 0, 0.2548, 0], ["Au", "8j", 0.1634, 0.2524, 0.6275], ["Zn", "2c", 0, 0, 0.5], ["Zn", "4i", 0.1676, 0, 0.1318], ["Zn", "4i", 0.3284, 0, 0.8654], ["Al", "2d", 0, 0.5, 0.5]], "relaxed_in": "r²SCAN", "starting_structure": "a calculated one from the Alexandria database"}, "ground_state": {"method": "r²SCAN", "program": "dft", "energy_above_hull_meV_per_atom": 20, "magnetic_order": "none"}, "notes_on_the_results": {"notes": ["The plasma frequency is 8.53 eV along c, 8.48 along b and 8.02 normal to the bc plane, with a root mean square of 8.35. On their own k-mesh, these sums have 0.22 states per eV and atom at the Fermi level.", "The resistivity times λ is 9.45 × 10⁻¹⁶ Ω m² along c, 9.72 along b and 10.8 normal to the bc plane, with a harmonic mean of 9.96."]}, "run_times": {"this_property": ["r²SCAN single point with band energies, 18 runs (12 atoms, 243 k-points): from 10 s (bands at 114 k-points) to 33 s (bands at 320 k-points) on 16 vCPUs (AMD EPYC), summing to 8.0 min.", "BoltzTraP2, band interpolation and Boltzmann transport, 4 runs (12 atoms, 8 bands): from 15 s (814 irreducible k-points) to 29 s (2,146 irreducible k-points) on 4 vCPUs (Intel Xeon), summing to 76 s.", "BoltzTraP2, band interpolation and Boltzmann transport (12 atoms, 8 bands, 6,344 irreducible k-points): 99 s on 32 vCPUs (AMD EPYC).", "Together these used 3.1 vCPU-hours."]}}